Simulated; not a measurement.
{"formula": "La2Pd6Si", "space_group": "P-3m1", "property": "plasma frequency and Fermi velocity", "method": {"name": "r²SCAN", "program": "The DFT code and BoltzTraP2 26.3.1", "known_error": "In our tests on 28 metals, its plasma frequencies missed the measured ones by 13% in the median and were mostly too high, most of all in the magnets Fe and FeSn, at 1.7 and 2.6 times the measured."}, "notes": ["BoltzTraP2 interpolated the bands from 394 irreducible k-points. The sums over the Fermi surface are at 300 K, without spin–orbit coupling. The plasma frequency is Drude's, unscreened. All electrons are taken to have one mean free path λ, which isn't calculated. Correlations that make electrons heavier are left out."], "values": {"plasma_frequency_eV": 3.67, "rms_fermi_velocity_1e5_m_per_s": 4.04, "resistivity_times_mean_free_path_1e-16_ohm_m2": 17.2, "lowest_plasma_frequency_eV": 2.86, "highest_plasma_frequency_eV": 4.91, "resistivity_times_mean_free_path_along_best_axis_1e-16_ohm_m2": 10.2, "resistivity_times_mean_free_path_along_worst_axis_1e-16_ohm_m2": 26.4}, "structure": {"cell": {"a": 5.77, "c": 5.839}, "sites": [["La", "2d", "1/3", "2/3", 0.1892], ["Pd", "6i", 0.169, 0.831, 0.6984], ["Si", "1a", 0, 0, 0]], "relaxed_in": "r²SCAN", "starting_structure": "a calculated one from the Alexandria database"}, "ground_state": {"method": "r²SCAN", "program": "dft", "energy_above_hull_meV_per_atom": 43, "magnetic_order": "none"}, "notes_on_the_results": {"notes": ["The plasma frequency is 2.86 eV in the ab plane and 4.91 along c, with a root mean square of 3.67. On their own k-mesh, these sums have 0.59 states per eV and atom at the Fermi level.", "The resistivity times λ is 26.4 × 10⁻¹⁶ Ω m² in the ab plane and 10.2 along c, with a harmonic mean of 17.2.", "The remaining notes are on the crystal's structure and ground state.", "The crystal lies 43 meV per atom above another structure of this formula, one built by analogy with a form of La₂Pd₆Be, in space group R-3m."]}, "run_times": {"this_property": ["r²SCAN single point with band energies (9 atoms, 336 k-points, bands at 62 k-points): 30 s on 4 vCPUs (Intel Xeon).", "r²SCAN single point with band energies, 4 runs (9 atoms, 336 k-points): from 6 s (bands at 165 k-points) to 24 s (bands at 320 k-points) on 16 vCPUs, summing to 64 s.", "BoltzTraP2, band interpolation and Boltzmann transport, 3 runs (9 atoms, 4 bands): from 4 s (62 irreducible k-points) to 5 s (394 irreducible k-points) on 4 vCPUs (Intel Xeon), summing to 13 s.", "Together these used 20 vCPU-minutes."]}}